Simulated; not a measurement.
{"formula": "VFeCoNi", "space_group": "Pmmm", "property": "magnetic moments under pressure", "method": {"name": "r²SCAN, from cells of slightly less and more volume with the shape and atoms relaxed, at 0 K", "program": "dft", "known_error": "In our tests of r²SCAN on three strongly magnetic metals, the net moment's fall with pressure was within 12% of the measured one in two of them, but three times too small in YFe₂, and in 29 crystals whose d ln m/d ln V was 1 or more, another meta-GGA found no magnetic order in half, and typically differed by a factor of two in the rest."}, "notes": ["The remaining notes are on the crystal's structure and ground state.", "r²SCAN puts the magnetic metals Cr, Fe and Co too low in energy beside many of their compounds, so one that has been made can seem unstable, most of all where that element is among its competing phases.", "r²SCAN can give a metal moments that are too large, or that the real one lacks, and can choose the wrong order."], "structure": {"cell": {"a": 3.584, "b": 3.532, "c": 3.57}, "sites": [["V", "1a", 0, 0, 0], ["Fe", "1d", 0.5, 0, 0.5], ["Co", "1f", 0.5, 0.5, 0], ["Ni", "1g", 0, 0.5, 0.5]], "relaxed_in": "r²SCAN", "starting_structure": "a calculated one from the Alexandria database"}, "values": {"log_moment_slope_with_log_volume": 1.69, "hydrostatic_bulk_modulus_GPa": 182}, "ground_state": {"method": "r²SCAN", "program": "dft", "energy_above_hull_meV_per_atom": 83, "magnetic_order": "ferrimagnetic"}, "notes_on_the_results": {"notes": ["With 2% less and more volume (steps of 0.02 in ln V), and the shape and atoms relaxed, in the same magnetic order, the pressure changes by +3.83 and −3.44 GPa, which is a bulk modulus of 182 GPa. Each 1% of volume changes a by 0.44%, b by 0.25% and c by 0.30%.", "The integral of the spin density's size, which is 1.49 μB per atom, changes by −3.36% when squeezed and by +3.38% when stretched, so d ln m/d ln V is 1.69. The net moment doesn't change."]}, "run_times": {"this_property": ["r²SCAN relaxation in a fixed cell, 6 runs (4 atoms, 4,394 k-points, spin-polarised, 1 step): 16 to 26 s each on 16 vCPUs (AMD EPYC), summing to 2.0 min."]}}